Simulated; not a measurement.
{"formula": "In2ThCl6", "space_group": "P2_1/c", "property": "effective masses", "method": {"name": "r²SCAN+rVV10 without spin–orbit coupling or phonons, as the bare bands' conductivity masses, averaged over each edge's carriers at 300 K", "program": "The DFT code and BoltzTraP2 26.3.1"}, "notes": ["A carrier's mass is the harmonic mean over directions.", "The distance to the next band is the least at one k-point, among the states within 0.1 eV of the edge.", "In reality an actinide's 5f bands are much changed by spin–orbit coupling and by correlation, which are left out, so the figures for any edge that is made of them are only a rough guide.", "Coordinates of k are in the reciprocal axes of the conventional cell.", "The remaining notes are on the crystal's structure and ground state.", "The gap of a halide in r²SCAN+rVV10 is typically 25 to 35% too narrow, by our tests."], "caution": "Some of these results are doubtful; see the notes after them.", "values": {"electron_mass_mₑ": 7.6, "electron_masses_by_direction_mₑ": {"at 11° from c": 5.9, "along b": 8.9, "at 11° from the normal to the bc plane": 9.1}, "electron_density_of_states_mass_mₑ": 10, "effective_density_of_conduction_states_at_300_K_per_cm3": 8.4e+20, "conduction_bottom_at": "near k = (0.03, 0.29, −0.02)", "distance_to_the_next_conduction_band_eV": 0.0, "hole_mass_mₑ": 2.7, "hole_masses_by_direction_mₑ": {"at 21° from [101]": 1.6, "along b": 3.5, "at 12° from [10−1]": 4.4}, "hole_density_of_states_mass_mₑ": 4.9, "effective_density_of_valence_states_at_300_K_per_cm3": 2.7e+20, "valence_top_at": "near k = (0.03, 0.29, −0.02)", "distance_to_the_next_valence_band_eV": 0.0}, "structure": {"cell": {"a": 7.056, "b": 8.368, "c": 11.675, "beta": 123.93}, "sites": [["In", "4e", 0.2699, 0.0889, 0.7424], ["Th", "2a", 0, 0, 0], ["Cl", "4e", 0.1497, 0.0379, 0.2662], ["Cl", "4e", 0.2292, 0.7768, 0.5604], ["Cl", "4e", 0.3662, 0.1584, 0.0409]], "relaxed_in": "r²SCAN+rVV10", "starting_structure": "a calculated one from the Alexandria database"}, "ground_state": {"method": "r²SCAN+rVV10", "program": "dft", "energy_above_hull_meV_per_atom": 61, "magnetic_order": "none"}, "notes_on_the_results": {"notes": ["HSE06 puts the conduction bottom at zone-boundary point k = (0.5, 0, 0), so the electrons' masses may differ from these.", "A check of the slopes at some points suggests that the interpolation makes the electrons about 9% too heavy.", "The remaining notes are on the crystal's structure and ground state.", "The crystal's relaxation moved far from the starting structure.", "The crystal lies 61 meV per atom above another structure of this formula, one built by analogy with a form of In₂ThBr₆, in space group C2/c."], "on_the_method": {"known_error": "We have no test on bands as narrow as its electrons', whose masses depend strongly on the functional, and whose real carriers often hop as small polarons."}}, "run_times": {"this_property": ["r²SCAN+rVV10 single point with band energies, 6 runs (18 atoms, 24 k-points): from 14 s (bands at 36 k-points) to 59 s (bands at 320 k-points) on 16 vCPUs, summing to 3.2 min.", "r²SCAN+rVV10 single point with band energies (18 atoms, 24 k-points, bands at 2 k-points): 16 s on 4 vCPUs (Intel Xeon).", "BoltzTraP2, band interpolation and Boltzmann transport (18 atoms, 16 bands, 548 irreducible k-points): 15 s on 4 vCPUs (AMD EPYC).", "Together these used 54 vCPU-minutes."]}}